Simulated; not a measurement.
{"what": "Modifying a surface, as before an etch: N replaced by 2 O, on bare ZrN(100)", "coverage": "6 exchanges in the cell, which is 7.2 per nm², or 3/4 for each (1×1) cell of the unreconstructed face", "series": "The coverage changes, through 1, 2, 4, 6 and 8 in the cell.", "method": "Plane-wave PAW DFT in our DFT code, with a smooth cutoff centred on 570 eV, a shifted 4×4 mesh, a dipole correction, and Gaussian smearing of 0.2 eV, extrapolated to zero. Slabs and gases were relaxed in r²SCAN+rVV10. RPBE and rev-vdW-DF2 are single points on the r²SCAN+rVV10 structures and lattice, and of those only rev-vdW-DF2 has dispersion. The cell keeps the untreated lattice, so a modified layer can be strained. Energies have no zero-point, thermal or spin–orbit terms, and none is a barrier. Each slab's energy had a search for lower electronic states, spin-polarised ones included. Each gas is the lowest of a few shapes, in each functional's own lowest spin, which needn't be the measured ground state.", "starting_surface": "Zr₃₂N₃₂, over 83.8 Å². The slab was cut from the bulk crystal, with 4 atomic layers. The lowest 2 are held at the bulk's places.", "search": "Basin hopping with short anneals, on the learned potentials PET-MAD-XS and PET-MAD-S (1.6), which have no spin, tried 13,150 structures, with the added atoms on the surface, in its bonds and beneath it. From the lowest, 200 more were tried on another learned potential. The lowest structures on like materials and at a neighbouring coverage (after a further search) were also tried here, first on a learned potential. The structure shown was missed by this coverage's own search, and found by a further search from a neighbouring coverage's lowest. The surface's own atoms could move, but none was added or lost beyond the exchange, which fixes only the net composition. A structure didn't count if a molecule had come off, if two like added atoms had bonded, if one lay among the held atoms, or if it stood over 6 Å above the starting top. DFT calculated 23 of them and relaxed 8, with PET-MAD-S choosing the optimiser's steps. DFT ranked them without spin, apart from the few that had a search for lower states, and then tried 21 of the others again with spin. The lowest in this cell needn't be the real surface's form, nor one that it can reach.", "known_errors": "This surface's values haven't been checked against measurements. On elemental metals, r²SCAN+rVV10 overbound 14 measured adatoms by a mean 12% of their bonds (0.41 eV), and RPBE erred by 5%. Against nine measured enthalpies of reactions among main-group gases, the bare electronic energies were off by a mean 2% (0.16 eV) in r²SCAN+rVV10, 8% in RPBE, 5% in rev-vdW-DF2 and 2% in HSE06. Against four of tungsten's fluorides, which also lack spin–orbit coupling, r²SCAN+rVV10 overbound by a mean 7% (0.9 eV). Removal energies haven't been checked against measurements, and aren't etch rates. They can jump by several eV between coverages, with how well the hole heals. Of about 1,600 whose remaining atoms another calculation also reached, a fifth were over 10% lower with the rest in its lowest known form. RPBE's removal energies can be far below the others'. In one test each on Si, TiN and HfO₂, relaxing the slabs in RPBE at its own volume raised them by 1, 5 and 19% (up to 0.65 eV), which closed under a fifth of that difference. A second search, twice as hard and from another seed, ended over 0.05 eV a cell above or below the first in 3 of 78 plain overlayers, and in 33 of 76 rebuilt layers. Those 33 differed by a median 3% of the mean reaction energy (0.04 eV), and four by over 10%. On the same structures and one k-point, VASP differed from our DFT code by a mean 0.7% in both 173 reaction energies (0.01 eV) and 100 removal energies (0.03 eV). Lower structures can still have been missed. A rebuilt layer's shift of levels depends on the structure that its search ended in, which all the methods share. In 76 such layers a second search moved it by a mean 22% (0.24 eV) in r²SCAN+rVV10, and by up to 2 eV, with a change of sign. It moved 78 plain overlayers' shifts by a mean 4%, and seven of those by 0.05 to 0.5 eV.", "lowest_structure_in_r²SCAN+rVV10": "Back bonds broken in the cell, besides those of the atoms that were exchanged: 2. Added atoms that lie beneath a neighbour: 0. Atoms other than H, N, O, S and halogens that lie over 1.2 Å from the starting places that they best match: 2 Zr (up to 5.5 Å; 2 lifted by over 1.5 Å, and at most 2.3). New bonds among the surface's own atoms: 2 Zr–N.", "reaction_energies_eV (negative is downhill)": [{"reaction": "N(surface) + 2 H₂O(g) → 2 O(surface) + NH₃(g) + 1/2 H₂(g)", "mean_from_the_starting_surface": {"r²SCAN+rVV10": -3.07, "RPBE": -2.51, "rev-vdW-DF2": -2.77}, "methods_on_its_sign": "they agree", "mean_from_4_to_6_in_the_cell": {"r²SCAN+rVV10": -3.51, "RPBE": -2.88, "rev-vdW-DF2": -3.17}}, {"reaction": "N(surface) + O₂(g) → 2 O(surface) + 1/2 N₂(g)", "mean_from_the_starting_surface": {"r²SCAN+rVV10": -7.05, "RPBE": -6.42, "rev-vdW-DF2": -6.77}, "methods_on_its_sign": "they agree"}], "taking_off_an_atom": {"about": "The energy to take one atom of the surface into the gas, alone or with ligands from within 5 Å. PET-MAD-S ranked up to 12 unlike atoms that have enough within that reach, mostly with only their own and the nearest others, and DFT relaxed what the easiest of those left behind. That had no further search, so each value is an upper bound on its reaction's energy in this cell. A lone atom was taken from a modified site. Bonds and moves are net changes, since a like atom can drop into the hole. Only these products were tried.", "from_this_surface": [{"leaves_as": "Zr(g)", "its_unpaired_electrons_in_r²SCAN+rVV10": 4, "energy_eV": {"r²SCAN+rVV10": 7.35, "RPBE": 6.39, "rev-vdW-DF2": 8.01}, "methods_on_the_sign": "they agree", "bonds_cut": {"Zr–N": 3, "Zr–O": 3}, "atoms_tried": 3, "largest_move_of_the_rest_Å": 1.14}, {"leaves_as": "ZrO₂(g)", "its_unpaired_electrons_in_r²SCAN+rVV10": 0, "energy_eV": {"r²SCAN+rVV10": 8.39, "RPBE": 6.26, "rev-vdW-DF2": 7.74}, "methods_on_the_sign": "they agree", "bonds_cut": {"Zr–N": 1, "Zr–O": 4}, "its_ligands": "It had 2 of its 2 ligands already.", "atoms_tried": 3, "largest_move_of_the_rest_Å": 0.32}, {"leaves_as": "NO(g)", "its_unpaired_electrons_in_r²SCAN+rVV10": 1, "energy_eV": {"r²SCAN+rVV10": 10.69, "RPBE": 8.93, "rev-vdW-DF2": 10.14}, "methods_on_the_sign": "they agree", "bonds_cut": {"Zr–N": 6, "Zr–O": 2}, "its_ligands": "It had none of its 1 ligand, and took 1 from other atoms.", "atoms_tried": 2, "largest_move_of_the_rest_Å": 0.33}], "from_the_starting_surface": [{"leaves_as": "Zr(g)", "its_unpaired_electrons_in_r²SCAN+rVV10": 4, "energy_eV": {"r²SCAN+rVV10": 8.88, "RPBE": 8.31, "rev-vdW-DF2": 9.48}, "methods_on_the_sign": "they agree", "bonds_cut": {"Zr–N": 5}, "atoms_tried": 1, "largest_move_of_the_rest_Å": 0.18}]}, "the_modified_layer": {"about": "All in r²SCAN+rVV10, as means over each group. For the surface's own atoms, two numbers are the values before and after the modification. Bonds are judged by distance. A back bond joins two of the starting surface's atoms, other than H and terminal groups, and counts as broken once it's 25% longer or another atom has gone into it. ICOHP (more negative for a stronger covalent bond, and not a bond energy) and the bond order ICOBI come from our DFT code's own, still provisional projection, and compare only between bonds of the same elements. Bader's charges are left out where their basins are in doubt. Löwdin's depend on the projection, and show only trends.", "added_atoms": [{"atoms": "4 O, bonded to 2 Zr", "height_over_those_Å": 0.88, "Bader_charge_e": -1.22, "Löwdin_charge_e": -0.64, "O–Zr": {"length_Å": 1.97, "ICOHP_eV": -6.51, "ICOBI": 0.93}}, {"atoms": "4 O, bonded to 3 Zr", "height_over_those_Å": 0.53, "Bader_charge_e": -1.34, "Löwdin_charge_e": -0.72, "O–Zr": {"length_Å": 2.115, "range_Å": [2.08, 2.16], "ICOHP_eV": -4.46, "ICOBI": 0.58}}, {"atoms": "4 O, bonded to 4 Zr", "height_over_those_Å": 0.38, "Bader_charge_e": -1.41, "Löwdin_charge_e": -0.74, "O–Zr": {"length_Å": 2.239, "range_Å": [2.17, 2.34], "ICOHP_eV": -3.39, "ICOBI": 0.43}}], "lowest_and_highest_added_atom_over_the_starting_top_Å": [-0.24, 2.01], "mean_distance_to_the_nearest_like_added_atom_Å": {"O": 2.92}, "the_surface's_atoms": [{"atoms": "6 Zr, bonded to 1 O of the added atoms", "rise_Å": -0.04, "Bader_charge_e": [1.91, 2.07], "change_of_Löwdin_charge_e": 0.14, "back_bonds_an_atom": {"before": 6.0, "kept": 5.0, "lost_in_the_exchange": 1.0}, "kept_back_bonds": {"to": "N", "length_Å": [2.289, 2.28], "ICOHP_eV": [-3.19, -3.43], "ICOBI": [0.428, 0.49]}}, {"atoms": "2 Zr, bonded to 3 O of the added atoms", "rise_Å": 0.1, "Bader_charge_e": [1.99, 2.13], "change_of_Löwdin_charge_e": 0.17, "back_bonds_an_atom": {"before": 5.0, "kept": 3.0, "lost_in_the_exchange": 2.0}, "kept_back_bonds": {"to": "N", "length_Å": [2.251, 2.312], "ICOHP_eV": [-3.75, -3.18], "ICOBI": [0.598, 0.467]}}, {"atoms": "4 Zr, bonded to 4 O of the added atoms", "rise_Å": 0.24, "Bader_charge_e": [1.99, 2.47], "change_of_Löwdin_charge_e": 0.43, "back_bonds_an_atom": {"before": 5.0, "kept": 2.0, "lost_in_the_exchange": 3.0}, "kept_back_bonds": {"to": "N", "length_Å": [2.23, 2.342], "ICOHP_eV": [-3.84, -2.89], "ICOBI": [0.62, 0.413]}}, {"atoms": "2 lifted Zr, bonded to 4 O of the added atoms", "rise_Å": 2.31, "Bader_charge_e": [1.99, 2.48], "change_of_Löwdin_charge_e": 0.51, "back_bonds_an_atom": {"before": 5.0, "kept": 0.0, "broken": 1.0, "lost_in_the_exchange": 4.0, "new": {"N": 1.0}}}], "broken_back_bonds_in_the_cell": 2}, "levels_eV": {"work_function_before_and_after": {"r²SCAN+rVV10": [2.29, 3.08], "RPBE": [2.13, 3.02], "rev-vdW-DF2": [2.72, 3.44]}, "its_change": {"r²SCAN+rVV10": 0.79, "RPBE": 0.9, "rev-vdW-DF2": 0.72}}, "other_structures": {"others_that_r²SCAN+rVV10_relaxed_to_within_0.01_to_0.2_eV_a_cell": 0, "some_with_other_sites_or_bonds (which needn't be the next lowest)": [{"r²SCAN+rVV10_energy_above_this_one_eV_a_cell": 0.36, "added_atoms": "5 O bonded to 2 Zr; 4 O bonded to 4 Zr; 3 O bonded to 3 Zr. Broken bonds of the surface's own: 2. New ones: 2."}]}, "structure": {"about": "Relaxed in r²SCAN+rVV10, in Cartesian Å, and without its 32 deepest atoms.", "cell": [[9.154, 0.0, 0.0], [0.0, 9.154, 0.0], [0.0, 0.0, 26.0]], "added": ["O 8.93 4.80 10.93", "O 7.09 6.64 10.93", "O 6.92 2.54 10.92", "O 9.10 8.91 10.92", "O 2.04 6.81 10.92", "O 4.83 4.64 10.92", "O 4.53 6.69 8.73", "O 8.98 2.24 8.73", "O 7.04 0.05 8.73", "O 2.34 4.76 8.73", "O 2.12 8.99 8.68", "O 4.74 2.46 8.68"], "others": ["Zr 6.80 4.51 11.08", "Zr 0.07 6.93 11.08", "Zr 2.40 6.95 9.01", "Zr 0.09 0.11 9.01", "Zr 6.78 2.18 9.01", "Zr 4.47 4.49 9.01", "N 6.80 4.51 8.94", "N 0.07 6.93 8.94", "Zr 6.86 6.87 8.87", "Zr 0.00 4.58 8.87", "N 6.86 2.28 6.65", "N 2.29 6.87 6.65", "N 0.00 0.01 6.65", "N 4.57 4.58 6.65", "N 6.86 6.88 6.65", "N 0.01 4.57 6.65", "N 2.28 2.29 6.57", "N 4.58 9.15 6.57", "Zr 0.02 6.88 6.56", "Zr 6.85 4.56 6.56", "Zr 4.52 2.23 6.56", "Zr 2.34 0.06 6.56", "Zr 2.30 4.53 6.52", "Zr 6.82 0.01 6.52", "Zr 0.05 2.27 6.52", "Zr 4.56 6.92 6.52"]}, "run_times": ["r²SCAN+rVV10 relaxation of the starting surface in our DFT code, with other functionals' single points (64 atoms): 1,320 s on 16 vCPUs (AMD EPYC).", "r²SCAN+rVV10 relaxations of a gas in our DFT code, with other functionals' single points, 8 runs (1 to 4 atoms): 29 to 800 s each on 8 vCPUs (AMD EPYC, AMD EPYC 9755, Intel Xeon).", "relaxations with the treatment undone, on the learned potential PET-MAD-S (1.6): 49 s on 32 vCPUs (Intel Xeon 6975P-C).", "r²SCAN+rVV10 relaxations of the surfaces that products leave behind, in our DFT code, with other functionals' single points, 2 runs (63 to 68 atoms): 654 to 4,736 s each on 32 vCPUs (AMD EPYC 9755, Intel Xeon).", "basin hopping on the learned potentials PET-MAD-XS and PET-MAD-S (1.6), 3 runs (70 atoms): 1,086 to 1,523 s each on 16 vCPUs (AMD EPYC, Intel Xeon).", "random changes to structures, with no calculation: 9 s on 4 vCPUs (Intel Xeon).", "relaxations with a learned potential, and not DFT, 4 runs (70 atoms): 1 to 33 s each on one shared H100.", "r²SCAN+rVV10 relaxations of a coverage's candidates in our DFT code, with other functionals' single points, 4 runs (70 atoms): 1,147 to 4,217 s each on 32 vCPUs (AMD EPYC, Intel Xeon 6975P-C)."]}